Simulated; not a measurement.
{"formula": "NdNbO4", "space_group": "C2/c", "property": "Seebeck coefficient against doping and temperature", "of": {"carriers": "electrons"}, "method": {"name": "Boltzmann equation at a constant relaxation time, on r²SCAN's bands with spin–orbit coupling", "program": "VASP 6.6.1 and BoltzTraP2 26.3.1", "known_error": "In our only tests with gaps over 1 eV in r²SCAN, on three oxides and TiCoSb, whose gaps reach 2.2 eV, it fell short of all 14 measured coefficients, typically by a third."}, "notes": ["The bands are VASP's, with its own PAW files, since our DFT code can't give spin–orbit coupling with the PAW files that we made to hold 4f in the core. So their gap without the coupling can differ from the ground state's.", "BoltzTraP2 interpolated the bands from 295 k-points that symmetry leaves distinct, and misses further points near the edges by about 2 meV.", "Each mass is that of one parabolic band with as many electrons and the same conductivity or Seebeck coefficient.", "The values without an axis are for grains of all orientations side by side. In so low a symmetry the axes are the conductivity's principal ones, which are found anew at each doping and temperature.", "While one sign of carrier conducts, the coefficient depends on how the relaxation time changes with energy, and not on its length. The second set of values has scattering in proportion to the density of states, which in doped crystals missed measurements by more, nearly always falling short, and sometimes had the wrong sign.", "Doping only moves the Fermi level in the static crystal's bands, which is crude at 10²¹ per cm³. Phonon drag and polarons are left out, and whether the crystal can be so doped or so heated isn't calculated.", "The remaining notes are on the crystal's structure and ground state.", "Nd is calculated as trivalent, with its 4f electrons held in the core, so their moment and levels are left out. Its PAW file is pslibrary's, regenerated with an added f projector that was set by agreement with VASP.", "The gap in r²SCAN is usually too narrow, but the 4f levels that are left out, above all Pr's and Tb's, can really lie inside a wide gap, and make the real one narrower still."], "caution": "Some of these results are doubtful; see the notes after them.", "structure": {"cell": {"a": 7.303, "b": 11.363, "c": 5.197, "beta": 131.76}, "sites": [["Nd", "4e", 0, 0.1284, 0.25], ["Nb", "4e", 0, 0.608, 0.25], ["O", "8f", 0.1527, 0.2928, 0.6598], ["O", "8f", 0.2421, 0.4665, 0.1852]], "relaxed_in": "r²SCAN", "starting_structure": "a measured one from the Crystallography Open Database"}, "values": {"net_doping_per_cm3": [1e+18, 1e+19, 1e+20, 1e+21], "seebeck_coefficient_microvolt_per_K": {"300 K": [-605, -410, -234, -101], "600 K": [-735, -537, -342, -164], "900 K": [-787, -589, -391, -200]}, "seebeck_coefficient_with_scattering_by_density_of_states_microvolt_per_K": {"300 K": [-483, -288, -113, -38], "600 K": [-620, -423, -232, -89], "900 K": [-698, -500, -304, -131]}, "seebeck_coefficient_by_axis_microvolt_per_K": {"best conducting": {"300 K": [-605, -410, -235, -103], "600 K": [-739, -541, -347, -170], "900 K": [-792, -593, -396, -205]}, "second": {"300 K": [-575, -379, -261, -111], "600 K": [-751, -553, -357, -171], "900 K": [-795, -597, -399, -205]}, "third": {"300 K": [-638, -442, -203, -77], "600 K": [-697, -499, -305, -132], "900 K": [-754, -556, -359, -171]}}, "conductivity_over_relaxation_time_1e18_per_ohm_m_s": {"300 K": [0.02, 0.2, 1.9, 16], "600 K": [0.015, 0.15, 1.5, 13], "900 K": [0.012, 0.12, 1.2, 11]}, "conductivity_over_relaxation_time_by_axis_1e18_per_ohm_m_s": {"best conducting": {"300 K": [0.031, 0.31, 3.0, 24], "600 K": [0.025, 0.25, 2.4, 22], "900 K": [0.02, 0.2, 2.0, 18]}, "second": {"300 K": [0.015, 0.15, 1.5, 14], "600 K": [0.013, 0.13, 1.3, 12], "900 K": [0.011, 0.11, 1.1, 10]}, "third": {"300 K": [0.014, 0.14, 1.3, 8.0], "600 K": [0.0086, 0.086, 0.83, 6.2], "900 K": [0.0058, 0.058, 0.57, 4.7]}}, "fermi_level_above_the_conduction_band_bottom_eV": {"300 K": [-0.1, -0.04, 0.02, 0.12], "600 K": [-0.29, -0.17, -0.05, 0.09], "900 K": [-0.51, -0.33, -0.15, 0.04]}, "conductivity_mass_in_electron_masses": {"300 K": [1.4, 1.4, 1.5, 1.8], "600 K": [1.8, 1.8, 1.9, 2.1], "900 K": [2.3, 2.3, 2.3, 2.5]}, "seebeck_mass_in_electron_masses": {"300 K": [2.4, 2.4, 2.8, 3.6], "600 K": [3.2, 3.3, 3.3, 3.5], "900 K": [3.2, 3.2, 3.2, 3.2]}, "highest_power_factor_over_relaxation_time_1e10_W_per_m_K2_s": {"300 K": 16, "600 K": 36, "900 K": 45}, "doping_at_that_power_factor_per_cm3": {"300 K": 6e+20, "600 K": 1e+21, "900 K": 1e+21}, "seebeck_coefficient_at_that_power_factor_microvolt_per_K": {"300 K": -124, "600 K": -164, "900 K": -200}, "gap_of_these_bands_eV": 4.21}, "ground_state": {"method": "r²SCAN", "program": "our DFT code", "energy_above_hull_meV_per_atom": 0, "magnetic_order_without_4f_moments": "none"}, "notes_on_the_results": {"notes": ["The bands have a gap of 4.21 eV, against a gap of 4.22 eV without spin–orbit coupling. The 4f electrons of Nd are held in the core. That leaves out their moments, which would scatter the carriers, and their levels, which may lie in the gap and trap them.", "Within 0.3 eV of their bottom, the conduction bands have minima at the zone-boundary point k = (0, 1, 0) (one valley) and at a point near k = (0.11, 0.01, 0.38) (2 valleys, 0.06 eV higher). Here k is in the reciprocal axes of the conventional cell. Valleys with a barrier of under 15 meV between them count as one.", "The highest power factor is sought among the dopings of 10¹⁷ to 10²¹ per cm³ that give the coefficient the carriers' own sign, and leave the Fermi level within 0.5 eV of the gap. At 600 and 900 K it is still rising at one of those limits."]}, "run_times": {"this_property": ["VASP, r²SCAN single point, 2 runs (12 atoms): 54 s (32 k-points, light settings) and 3.7 min (128 k-points) on 4 vCPUs (Intel Xeon).", "VASP, r²SCAN single point with band energies (12 atoms, 60 k-points, bands at 155 k-points): 5.0 min on 16 vCPUs (AMD EPYC).", "VASP, r²SCAN+SOC single point with band energies, 3 runs (12 atoms, 60 k-points): from 13 min (bands at 31 k-points) to 46 min (bands at 225 k-points) on 16 vCPUs (AMD EPYC), summing to 91 min.", "BoltzTraP2, band interpolation and Boltzmann transport (12 atoms, 11 bands, 295 irreducible k-points): 7 s on 4 vCPUs (Intel Xeon).", "BoltzTraP2, band interpolation and search for valleys (12 atoms, 11 bands, 295 irreducible k-points): 4 s on 4 vCPUs (Intel Xeon).", "Together these used 26 vCPU-hours."]}}